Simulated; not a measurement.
{"formula": "NiPdPt2", "space_group": "R-3m", "property": "magnetic ground state among collinear orders", "method": {"name": "r²SCAN", "program": "dft", "known_error": "On metals of V to Ni other than oxides and halides in our tests, it told rightly whether a magnet has a net moment or is an antiferromagnet in 82 of 96, made strong magnets' net moments 14% too large on average, and gave moments to 13 of 22 that have no magnetic order. Its competing phases and elements may have used any of our builds. Put on one zero, their energies agreed within 0.13 meV per atom in nine of ten, but about one magnetic run in fifty ended in another state."}, "notes": ["The moments are spins alone, and a site's is that within a sphere whose radius is about 0.4 of its atom's shortest bond.", "The values with spin–orbit coupling rest on a further run, with no atom moved and the spins started along c. All the others leave it out.", "Moments that are too large can reverse the polarisation's sign, as they do in iron.", "In our tests r²SCAN made most magnetic metals' net moments too large, a few by over half. A weak moment can be several times too large, and even a large one may not be real."], "caution": "Some of these results are doubtful; see the notes after them.", "structure": {"cell": {"a": 2.737, "c": 26.43}, "sites": [["Ni", "3a", 0, 0, 0], ["Pd", "3b", 0, 0, 0.5], ["Pt", "6c", 0, 0, 0.2556]], "relaxed_in": "r²SCAN", "starting_structure": "a calculated one from the Alexandria database"}, "values": {"magnetic_order": "ferromagnetic", "kind_of_order_is_decided_in_this_method": true, "net_moment_μB_per_formula_unit": 1.92, "magnetisation_T": 0.39, "site_moments_μB": {"Ni": 1.13, "Pd": 0.32, "Pt": 0.28}, "spin_polarisation_at_fermi_level_percent": -25, "with_spin_orbit": {"sizes_of_spin_moments_μB": {"Ni": 1.11, "Pd": 0.3, "Pt": 0.27}, "net_spin_moment_μB_per_formula_unit": 1.85}, "without_it_on_the_same_k_points": {"sizes_of_spin_moments_μB": {"Ni": 1.13, "Pd": 0.32, "Pt": 0.28}, "net_spin_moment_μB_per_formula_unit": 1.93}, "list_of_orders": [{"order": "parallel spins", "energy_meV_per_magnetic_atom": 0}, {"order": "spins opposed in none of the Ni–Ni pairs at 2.74 Å and all at 8.96 Å", "energy_meV_per_magnetic_atom": 9.1}, {"order": "spins opposed in 1/3 of the Ni–Ni pairs at 2.74 Å and 1/6 at 8.96 Å", "energy_meV_per_magnetic_atom": 65}, {"order": "spins opposed in 2/3 of the Ni–Ni pairs at 2.74 Å and 2/3 at 8.96 Å", "energy_meV_per_magnetic_atom": 69}]}, "ground_state": {"method": "r²SCAN", "program": "dft", "energy_above_hull_meV_per_atom": 0}, "notes_on_the_results": {"notes": ["By their coarse meshes of k-points, the list's energies can be several meV off.", "The polarisation is averaged over about 0.1 eV, and is negative since it favours the minority spin.", "This is the lowest state found from nine collinear starts. The list's distances and energies, per Ni, are from rougher runs with fewer k-points, on the structure relaxed from parallel spins. With the two compared states relaxed and with the full k-points, the best other state lies 13.8 meV per Ni higher. The list leaves out further states, from +71 up."]}}